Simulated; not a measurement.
{"formula": "RbF·H2O", "space_group": "Pnma", "property": "infrared spectrum", "method": {"name": "r²SCAN, from the harmonic vibrations at Γ and the Born charges", "program": "dft", "known_error": "In our tests of r²SCAN on 200 measured infrared and Raman lines of 41 crystals, half of the frequencies were within 1.6% and nine in ten within 7%, soft ones worst, but no intensity was compared with a measurement."}, "notes": ["By symmetry, the optical modes are 9Ag + 6B1g + 9B2g + 6B3g, seen in Raman spectra alone; 8B1u + 5B2u + 8B3u, seen in infrared spectra alone; and 6Au, seen in neither.", "Only a few kinds of bond are examined in naming a mode's motion, so it may also stretch others.", "The lines are at their harmonic, transverse frequencies. Stability away from Γ wasn't calculated. Intensities are areas, averaged over directions and for a mole of the formula as it's written. A relative one has the largest as 100, and is null where symmetry forbids the line. Brackets give the direction of the field that is absorbed. Only the main shares of the kinetic energy are given.", "Harmonic stretches of bonds to H lie several per cent above the real ones.", "The remaining notes are on the crystal's structure and ground state.", "The gap in r²SCAN is typically 20 to 30% too narrow, by our tests."], "values": {"infrared_active_lines": 21, "strongest_line_cm-1": 3215, "its_intensity_km_per_mol": 2046, "total_intensity_km_per_mol": 3491, "highest_polar_longitudinal_frequency_cm-1": 3339, "lines": [{"frequency_cm-1": 41, "symmetry": "B3g", "relative_intensity": null, "raman_active": true, "kinetic_energy": "Rb 88%"}, {"frequency_cm-1": 44, "symmetry": "Au", "relative_intensity": null, "raman_active": false, "kinetic_energy": "Rb 90%"}, {"frequency_cm-1": 54, "symmetry": "B1g", "relative_intensity": null, "raman_active": true, "kinetic_energy": "Rb 89%"}, {"frequency_cm-1": 58, "symmetry": "Ag", "relative_intensity": null, "raman_active": true, "kinetic_energy": "Rb 54%, O 39%"}, {"frequency_cm-1": 61, "symmetry": "B2g", "relative_intensity": null, "raman_active": true, "kinetic_energy": "Rb 81%"}, {"frequency_cm-1": 64, "symmetry": "B1u (∥ c)", "relative_intensity": 0, "raman_active": false, "kinetic_energy": "Rb 64%, O 24%"}, {"frequency_cm-1": 68, "symmetry": "Ag", "relative_intensity": null, "raman_active": true, "kinetic_energy": "Rb 71%, O 19%"}, {"frequency_cm-1": 72, "symmetry": "B3u (∥ a)", "relative_intensity": 0, "raman_active": false, "kinetic_energy": "O 78%, Rb 16%", "motion": "shifts H₂O groups"}, {"frequency_cm-1": 85, "symmetry": "Ag", "relative_intensity": null, "raman_active": true, "kinetic_energy": "Rb 52%, O 44%"}, {"frequency_cm-1": 93, "symmetry": "B2g", "relative_intensity": null, "raman_active": true, "kinetic_energy": "O 82%", "motion": "shifts H₂O groups"}, {"frequency_cm-1": 97, "symmetry": "Au", "relative_intensity": null, "raman_active": false, "kinetic_energy": "O 48%, F 36%"}, {"frequency_cm-1": 97, "symmetry": "B2u (∥ b)", "relative_intensity": 2, "raman_active": false, "kinetic_energy": "O 39%, Rb 30%, F 27%"}, {"frequency_cm-1": 100, "symmetry": "B1u (∥ c)", "relative_intensity": 0, "raman_active": false, "kinetic_energy": "O 53%, Rb 38%"}, {"frequency_cm-1": 100, "symmetry": "B1g", "relative_intensity": null, "raman_active": true, "kinetic_energy": "O 47%, F 36%"}, {"frequency_cm-1": 110, "symmetry": "B3g", "relative_intensity": null, "raman_active": true, "kinetic_energy": "O 48%, F 35%"}, {"frequency_cm-1": 116, "symmetry": "B3u (∥ a)", "relative_intensity": 0, "raman_active": false, "kinetic_energy": "Rb 86%"}, {"frequency_cm-1": 116, "symmetry": "B2g", "relative_intensity": null, "raman_active": true, "kinetic_energy": "Rb 93%"}, {"frequency_cm-1": 135, "symmetry": "B3u (∥ a)", "relative_intensity": 0, "raman_active": false, "kinetic_energy": "F 59%, O 34%"}, {"frequency_cm-1": 136, "symmetry": "Ag", "relative_intensity": null, "raman_active": true, "kinetic_energy": "F 67%, O 25%"}, {"frequency_cm-1": 151, "symmetry": "B1u (∥ c)", "relative_intensity": 3, "raman_active": false, "kinetic_energy": "F 55%, Rb 26%, O 17%"}, {"frequency_cm-1": 151, "symmetry": "B2g", "relative_intensity": null, "raman_active": true, "kinetic_energy": "F 51%, O 28%, Rb 18%"}, {"frequency_cm-1": 152, "symmetry": "B3u (∥ a)", "relative_intensity": 3, "raman_active": false, "kinetic_energy": "F 70%, Rb 23%"}, {"frequency_cm-1": 160, "symmetry": "Ag", "relative_intensity": null, "raman_active": true, "kinetic_energy": "F 72%, Rb 18%"}, {"frequency_cm-1": 167, "symmetry": "B1u (∥ c)", "relative_intensity": 0, "raman_active": false, "kinetic_energy": "F 61%, O 32%"}, {"frequency_cm-1": 170, "symmetry": "B2g", "relative_intensity": null, "raman_active": true, "kinetic_energy": "F 74%, O 19%"}, {"frequency_cm-1": 272, "symmetry": "Au", "relative_intensity": null, "raman_active": false, "kinetic_energy": "F 56%, O 39%"}, {"frequency_cm-1": 277, "symmetry": "B2u (∥ b)", "relative_intensity": 6, "raman_active": false, "kinetic_energy": "F 57%, O 39%"}, {"frequency_cm-1": 277, "symmetry": "B3g", "relative_intensity": null, "raman_active": true, "kinetic_energy": "F 57%, O 38%"}, {"frequency_cm-1": 279, "symmetry": "B1g", "relative_intensity": null, "raman_active": true, "kinetic_energy": "F 57%, O 38%"}, {"frequency_cm-1": 295, "symmetry": "Ag", "relative_intensity": null, "raman_active": true, "kinetic_energy": "O 52%, F 42%", "motion": "shifts H₂O groups"}, {"frequency_cm-1": 305, "symmetry": "B1u (∥ c)", "relative_intensity": 0, "raman_active": false, "kinetic_energy": "O 48%, F 47%"}, {"frequency_cm-1": 308, "symmetry": "B2g", "relative_intensity": null, "raman_active": true, "kinetic_energy": "F 50%, O 45%"}, {"frequency_cm-1": 322, "symmetry": "B3u (∥ a)", "relative_intensity": 0, "raman_active": false, "kinetic_energy": "O 48%, F 47%"}, {"frequency_cm-1": 741, "symmetry": "B2u (∥ b)", "relative_intensity": 5, "raman_active": false, "kinetic_energy": "H 98%", "motion": "turns H₂O groups"}, {"frequency_cm-1": 743, "symmetry": "Au", "relative_intensity": null, "raman_active": false, "kinetic_energy": "H 98%", "motion": "turns H₂O groups"}, {"frequency_cm-1": 744, "symmetry": "B1g", "relative_intensity": null, "raman_active": true, "kinetic_energy": "H 98%", "motion": "turns H₂O groups"}, {"frequency_cm-1": 747, "symmetry": "B3g", "relative_intensity": null, "raman_active": true, "kinetic_energy": "H 98%", "motion": "turns H₂O groups"}, {"frequency_cm-1": 878, "symmetry": "B2u (∥ b)", "relative_intensity": 0, "raman_active": false, "kinetic_energy": "H 100%", "motion": "turns H₂O groups"}, {"frequency_cm-1": 883, "symmetry": "B1g", "relative_intensity": null, "raman_active": true, "kinetic_energy": "H 100%", "motion": "turns H₂O groups"}, {"frequency_cm-1": 886, "symmetry": "Au", "relative_intensity": null, "raman_active": false, "kinetic_energy": "H 100%", "motion": "turns H₂O groups"}, {"frequency_cm-1": 889, "symmetry": "B3u (∥ a)", "relative_intensity": 10, "raman_active": false, "kinetic_energy": "H 96%", "motion": "turns H₂O groups"}, {"frequency_cm-1": 890, "symmetry": "Ag", "relative_intensity": null, "raman_active": true, "kinetic_energy": "H 96%", "motion": "turns H₂O groups"}, {"frequency_cm-1": 890, "symmetry": "B3g", "relative_intensity": null, "raman_active": true, "kinetic_energy": "H 100%", "motion": "turns H₂O groups"}, {"frequency_cm-1": 922, "symmetry": "B2g", "relative_intensity": null, "raman_active": true, "kinetic_energy": "H 95%", "motion": "turns H₂O groups"}, {"frequency_cm-1": 929, "symmetry": "B1u (∥ c)", "relative_intensity": 3, "raman_active": false, "kinetic_energy": "H 95%", "motion": "turns H₂O groups"}, {"frequency_cm-1": 1721, "symmetry": "Ag", "relative_intensity": null, "raman_active": true, "kinetic_energy": "H 95%", "motion": "bends H₂O groups"}, {"frequency_cm-1": 1723, "symmetry": "B1u (∥ c)", "relative_intensity": 2, "raman_active": false, "kinetic_energy": "H 95%", "motion": "bends H₂O groups"}, {"frequency_cm-1": 1726, "symmetry": "B2g", "relative_intensity": null, "raman_active": true, "kinetic_energy": "H 95%", "motion": "bends H₂O groups"}, {"frequency_cm-1": 1728, "symmetry": "B3u (∥ a)", "relative_intensity": 0, "raman_active": false, "kinetic_energy": "H 95%", "motion": "bends H₂O groups"}, {"frequency_cm-1": 3215, "symmetry": "Au", "relative_intensity": null, "raman_active": false, "kinetic_energy": "H 91%", "motion": "stretches O–H antisymmetrically"}, {"frequency_cm-1": 3215, "symmetry": "B3g", "relative_intensity": null, "raman_active": true, "kinetic_energy": "H 91%", "motion": "stretches O–H antisymmetrically"}, {"frequency_cm-1": 3215, "symmetry": "B1g", "relative_intensity": null, "raman_active": true, "kinetic_energy": "H 91%", "motion": "stretches O–H antisymmetrically"}, {"frequency_cm-1": 3215, "symmetry": "B2u (∥ b)", "relative_intensity": 100, "raman_active": false, "kinetic_energy": "H 91%", "motion": "stretches O–H antisymmetrically"}, {"frequency_cm-1": 3306, "symmetry": "Ag", "relative_intensity": null, "raman_active": true, "kinetic_energy": "H 96%", "motion": "stretches O–H symmetrically"}, {"frequency_cm-1": 3306, "symmetry": "B3u (∥ a)", "relative_intensity": 9, "raman_active": false, "kinetic_energy": "H 96%", "motion": "stretches O–H symmetrically"}, {"frequency_cm-1": 3312, "symmetry": "B1u (∥ c)", "relative_intensity": 24, "raman_active": false, "kinetic_energy": "H 96%", "motion": "stretches O–H symmetrically"}, {"frequency_cm-1": 3327, "symmetry": "B2g", "relative_intensity": null, "raman_active": true, "kinetic_energy": "H 96%", "motion": "stretches O–H symmetrically"}]}, "structure": {"cell": {"a": 7.994, "b": 4.172, "c": 8.284}, "sites": [["Rb", "4c", 0.2406, 0.25, 0.0472], ["O", "4c", 0.4942, 0.25, 0.7977], ["H", "8d", 0.0325, 0.0621, 0.7647], ["F", "4c", 0.398, 0.25, 0.3595]], "relaxed_in": "r²SCAN", "starting_structure": "a calculated one from the Materials Project"}, "ground_state": {"method": "r²SCAN", "program": "dft", "energy_above_hull_meV_per_atom": 0, "magnetic_order": "none"}, "notes_on_the_results": {"notes": ["The Born charges, as means over directions and each element's atoms, are 1.19 for Rb, −1.12 for O, 0.58 for H and −1.23 for F. A line's dipole needn't follow from the mean Born charges, since their principal values run from −1.44 to −0.93 for O, from 0.23 to 1.17 for H and from −1.56 to −0.95 for F."]}, "run_times": {"this_property": ["r²SCAN DFPT Γ-point phonons, permittivity and Born charges with their ground state (20 atoms, 32 k-points, further k-points of its own for the field's response): 26 s on 16 vCPUs (AMD EPYC)."]}}